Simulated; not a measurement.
{"material": "amorphous SiO₂/largely crystalline HfO₂ with an oxide layer of 75% La and 25% Al", "family": "dipole layers between amorphous silica and largely crystalline hafnia", "design": {"dopant": "La", "codopant": "Al", "share": 25}, "added_cations_1e14_per_cm2": {"Al": 1.81, "La": 5.44}, "method": "Learned potentials made this structure. NEP89 quenched the two films, and PET-MAD relaxed them, and then, with every mass set to 25 u, melted the middle of the stack at 5000 K, held it at 3200 K for 4.5 ps, cooled it to 1400 K in 9 ps and then to 100 K, and relaxed it. r²SCAN at 500 eV (PAW, Γ point, dipole correction) then relaxed it for up to 12 steps, towards 0.12 eV/Å. Atoms tagged 0 stayed where the potentials put them, and those tagged 2 moved as one body. The undoped stacks' and crystalline oxides' values were calculated beforehand in the DFT code, with the same PAW files. A threshold shift is the vacuum step of a blank, which is the same stack with a layer of HfO₂, less this stack's.", "check_against_measurements": "This method missed its check: for six elements, differences between mean shifts were 0.32 V off, where 0.25 was allowed and predicting no change gives 0.44. That supports a large change's direction, and not its size. The other quantities are unchecked. Measured with Al alone, in other stacks: +40 mV for each 10¹⁴/cm² (Suarez-Segovia et al., IEEE Electron Device Letters), and +0.12 V for 0.56 nm of its oxide (Zheng et al., IEEE Transactions on Electron Devices, 2022).", "limits": "There is no silicon channel, gate metal or fixed charge, and the layer was put at the interface by hand. The potentials have no explicit long-range electrostatics. PET-MAD's energies favour large dipoles more than r²SCAN's do, so it probably exaggerates differences between layers. The slab's free faces can set its gap. The melt's height is fixed by an assumed volume for each oxide, which the added thickness mostly repeats.", "note": "This is one small glass. Its step scatters from glass to glass by 0.6 to 1.2 V, depending on the layer, so only the mean of many is a prediction. A state's shares are as the DFT code divides it among the atoms, and another division would give other shares.", "zero_of_the_shifts": "The blank only adds HfO₂ to HfO₂, which should shift nothing, yet its vacuum step lies 0.26 ± 0.05 V from that of the stack with no layer, for an unknown cause. So the zero of these shifts is unsure by about that much, and those from the blank were mostly more negative than the measured ones.", "threshold_shift_of_all_cells_V": {"mean": -0.486, "standard_error": 0.073, "cells": 128, "mean_from_the_stack_with_no_layer": -0.221}, "r2SCAN": {"vacuum_step_hafnia_less_silica_eV": -0.509, "slab_gap_eV": 4.095, "highest_filled_state_shares": {"O": 0.94, "Si": 0.0, "Hf": 0.01, "La": 0.04, "Al": 0.01}, "lowest_empty_state_shares": {"O": 0.62, "Si": 0.31, "Hf": 0.01, "La": 0.07, "Al": 0.0}, "threshold_shift_V": -0.287, "largest_force_left_eV_per_angstrom": 0.79, "dopants": {"Al": {"effective_coordination_number": 3.95, "oxygen_bond_angstrom": 1.783, "share_of_its_oxygens_on_Si": 0.38, "share_of_its_oxygens_on_Hf": 0.38}, "La": {"effective_coordination_number": 5.17, "oxygen_bond_angstrom": 2.422, "share_of_its_oxygens_on_Si": 0.43, "share_of_its_oxygens_on_Hf": 0.54}}, "Si_O_Si_bridges": 41, "oxygens_on_one_Si": 13, "O_O_bonds": 0}, "structure_from_the_learned_potentials": {"cell_angstrom": [10.5, 10.5, 29.0], "elements": "O Si O O Si O O O Si O O O Si Si O O Si O O Si Si Si O O O O O O O Si Si O O Si O Si Si O Si O O O O O O O Si O O Si O Si O Si O Si O O O Si O O O Si O O Si Si O O O O O O Hf O O Hf O Hf O Hf O O Hf O O O O O O Hf O O Hf Hf O O Hf O Hf O O O O O O Hf Hf Hf O Hf O Hf Hf O Hf O O O O Hf O O O Hf Hf O O Hf O O O Hf O O Hf O O O Hf O O O O La La La La O O La O Al O O O O O O O Al O La", "tags": "11101001111001111000000001101101110011010000100011111010011010010000101122212222121121212211212111112211211111222112112211221221122212111222122111111111111111111111", "positions_angstrom": [[0.599, 9.878, 14.181], [0.271, 0.982, 14.584], [6.018, 6.199, 8.974], [5.727, 4.44, 7.187], [1.942, 8.792, 11.235], [9.86, 3.636, 5.788], [4.069, 10.345, 7.526], [5.57, 7.342, 12.446], [2.73, 2.928, 15.175], [6.884, 3.825, 9.565], [5.572, 9.864, 11.464], [3.89, 1.062, 5.184], [5.192, 7.603, 5.972], [5.855, 0.92, 10.904], [2.119, 2.84, 11.385], [3.226, 5.824, 9.026], [1.688, 6.343, 9.211], [2.062, 2.992, 5.536], [9.553, 6.292, 5.946], [6.739, 4.906, 8.345], [4.602, 10.347, 5.981], [10.162, 10.208, 6.413], [0.714, 2.523, 7.724], [4.682, 3.587, 5.099], [3.867, 2.398, 7.442], [7.381, 1.454, 10.948], [3.278, 2.504, 16.623], [0.279, 1.008, 5.616], [8.962, 2.37, 9.072], [8.224, 8.392, 9.159], [3.622, 2.554, 5.823], [1.098, 5.234, 10.252], [8.626, 3.648, 11.527], [4.906, 8.362, 11.422], [6.201, 0.14, 6.148], [4.479, 6.776, 8.815], [0.265, 8.325, 13.585], [0.444, 1.303, 10.172], [4.22, 1.172, 8.468], [2.969, 1.238, 9.451], [7.399, 4.626, 5.211], [4.439, 8.884, 5.274], [8.222, 4.952, 7.658], [5.248, 6.187, 5.177], [5.563, 1.055, 9.3], [1.017, 6.368, 7.653], [5.783, 4.693, 5.595], [9.318, 7.638, 8.281], [1.428, 7.377, 14.229], [1.736, 4.469, 11.628], [2.142, 10.479, 11.449], [1.961, 1.422, 10.65], [1.803, 1.7, 14.513], [8.778, 4.847, 6.112], [4.891, 1.759, 11.834], [7.301, 9.563, 6.651], [8.658, 9.953, 5.872], [2.999, 5.281, 12.132], [0.573, 8.464, 11.986], [10.303, 7.266, 7.037], [7.898, 8.022, 10.599], [10.142, 0.188, 7.968], [4.367, 7.405, 7.342], [7.979, 2.838, 10.291], [7.586, 9.566, 8.254], [0.325, 8.695, 6.383], [10.347, 1.604, 8.735], [0.586, 2.57, 6.108], [0.568, 4.4, 12.757], [6.732, 8.081, 6.249], [9.31, 7.732, 13.838], [1.783, 7.905, 9.846], [8.674, 9.468, 21.886], [5.174, 6.745, 22.085], [1.675, 8.219, 23.471], [10.117, 8.36, 19.139], [3.416, 1.823, 23.895], [10.421, 0.382, 22.365], [5.167, 4.215, 21.889], [10.421, 5.631, 22.372], [2.192, 4.45, 15.028], [5.176, 8.218, 23.476], [3.522, 5.4, 20.221], [6.024, 5.486, 14.695], [6.922, 0.381, 22.372], [4.658, 7.721, 18.879], [6.92, 1.82, 23.9], [6.767, 5.422, 20.232], [10.424, 9.514, 23.838], [1.672, 6.744, 22.083], [3.423, 10.42, 20.194], [8.431, 4.264, 19.688], [1.671, 1.495, 22.079], [4.101, 9.972, 15.394], [8.668, 2.967, 23.476], [1.566, 9.44, 19.702], [6.878, 0.252, 20.234], [0.187, 6.694, 16.489], [6.89, 1.508, 18.489], [5.153, 2.569, 18.283], [1.668, 2.967, 23.472], [6.927, 9.514, 23.848], [1.661, 5.083, 18.3], [8.712, 0.554, 18.31], [3.424, 7.075, 23.895], [8.063, 3.079, 17.784], [3.336, 2.819, 19.962], [5.155, 4.03, 19.791], [10.006, 2.198, 17.624], [3.402, 6.251, 18.291], [10.421, 1.82, 23.896], [3.422, 5.632, 22.37], [8.673, 6.745, 22.084], [3.328, 1.474, 18.42], [1.468, 3.768, 19.803], [8.671, 1.498, 22.083], [0.076, 6.491, 18.494], [0.03, 0.113, 20.291], [3.426, 9.517, 23.847], [10.425, 7.072, 23.899], [10.44, 3.713, 16.38], [8.725, 9.666, 19.748], [5.179, 9.465, 21.89], [5.172, 1.494, 22.086], [7.173, 8.413, 19.362], [8.675, 8.218, 23.473], [6.921, 5.63, 22.373], [10.443, 5.42, 20.273], [1.936, 7.685, 18.695], [3.421, 0.381, 22.369], [6.912, 4.263, 23.85], [1.678, 9.466, 21.885], [3.419, 6.888, 16.35], [5.168, 2.969, 23.475], [6.913, 2.891, 20.029], [1.429, 2.21, 18.43], [5.34, 9.298, 19.781], [8.663, 4.217, 21.892], [6.926, 7.071, 23.901], [1.669, 4.216, 21.889], [0.262, 5.194, 15.189], [10.414, 4.263, 23.846], [3.417, 4.266, 23.847], [10.035, 3.016, 19.604], [9.873, 1.837, 13.571], [5.738, 3.424, 16.024], [7.608, 6.382, 13.209], [3.848, 6.229, 14.0], [2.074, 8.71, 16.26], [5.077, 5.084, 17.942], [9.02, 4.679, 14.18], [6.737, 6.925, 17.608], [8.724, 5.733, 18.274], [5.597, 10.116, 16.374], [10.346, 0.888, 16.11], [3.337, 8.455, 12.054], [2.123, 10.281, 17.988], [5.155, 10.495, 18.146], [6.503, 8.652, 16.308], [6.412, 1.218, 16.302], [4.11, 2.822, 14.305], [9.576, 3.464, 12.979], [4.596, 7.987, 9.888], [3.819, 0.623, 13.419]]}, "structure_after_r2SCAN": {"cell_angstrom": [10.5, 10.5, 29.0], "elements": "O Si O O Si O O O Si O O O Si Si O O Si O O Si Si Si O O O O O O O Si Si O O Si O Si Si O Si O O O O O O O Si O O Si O Si O Si O Si O O O Si O O O Si O O Si Si O O O O O O Hf O O Hf O Hf O Hf O O Hf O O O O O O Hf O O Hf Hf O O Hf O Hf O O O O O O Hf Hf Hf O Hf O Hf Hf O Hf O O O O Hf O O O Hf Hf O O Hf O O O Hf O O Hf O O O Hf O O O O La La La La O O La O Al O O O O O O O Al O La", "tags": "11101001111001111000000001101101110011010000100011111010011010010000101122212222121121212211212111112211211111222112112211221221122212111222122111111111111111111111", "positions_angstrom": [[0.692, 10.172, 14.012], [0.174, 1.21, 14.517], [6.024, 6.206, 8.958], [5.727, 4.44, 7.187], [1.925, 8.837, 11.171], [9.86, 3.636, 5.788], [4.069, 10.345, 7.526], [5.505, 7.425, 12.514], [2.617, 3.125, 15.14], [6.846, 3.774, 9.507], [5.537, 9.895, 11.45], [3.89, 1.062, 5.184], [5.192, 7.603, 5.972], [5.847, 0.946, 10.916], [2.135, 2.87, 11.392], [3.222, 5.828, 9.013], [1.682, 6.336, 9.207], [2.062, 2.992, 5.536], [9.553, 6.292, 5.946], [6.739, 4.906, 8.345], [4.602, 10.347, 5.981], [10.162, 10.208, 6.413], [0.714, 2.523, 7.724], [4.682, 3.587, 5.099], [3.867, 2.398, 7.442], [7.371, 1.474, 10.949], [3.095, 2.592, 16.568], [0.279, 1.008, 5.616], [8.897, 2.287, 8.957], [8.27, 8.44, 9.186], [3.622, 2.554, 5.823], [1.093, 5.229, 10.246], [8.764, 3.646, 11.31], [4.872, 8.405, 11.427], [6.201, 0.14, 6.148], [4.479, 6.776, 8.815], [0.269, 8.611, 13.514], [0.429, 1.376, 10.186], [4.22, 1.172, 8.468], [2.937, 1.275, 9.404], [7.399, 4.626, 5.211], [4.439, 8.884, 5.274], [8.222, 4.952, 7.658], [5.248, 6.187, 5.177], [5.548, 1.06, 9.31], [1.017, 6.368, 7.653], [5.783, 4.693, 5.595], [9.318, 7.638, 8.281], [1.384, 7.618, 14.168], [1.735, 4.499, 11.634], [2.163, 10.511, 11.374], [1.96, 1.471, 10.625], [1.674, 1.966, 14.436], [8.778, 4.847, 6.112], [4.87, 1.808, 11.812], [7.301, 9.563, 6.651], [8.658, 9.953, 5.872], [2.998, 5.33, 12.103], [0.535, 8.576, 11.903], [10.303, 7.266, 7.037], [7.954, 8.165, 10.644], [10.142, 0.188, 7.968], [4.367, 7.405, 7.342], [7.978, 2.812, 10.208], [7.586, 9.566, 8.254], [0.325, 8.695, 6.383], [10.347, 1.604, 8.735], [0.586, 2.57, 6.108], [0.593, 4.467, 12.786], [6.732, 8.081, 6.249], [9.276, 8.265, 13.91], [1.774, 7.905, 9.811], [8.383, 9.577, 21.805], [4.884, 6.854, 22.005], [1.384, 8.328, 23.39], [9.866, 8.433, 19.172], [3.125, 1.933, 23.814], [10.13, 0.492, 22.284], [4.877, 4.325, 21.808], [10.13, 5.741, 22.291], [2.084, 4.65, 15.092], [4.886, 8.328, 23.395], [3.196, 5.471, 20.154], [5.873, 5.643, 14.988], [6.631, 0.49, 22.292], [4.391, 7.769, 18.902], [6.629, 1.93, 23.819], [6.485, 5.52, 20.137], [10.134, 9.624, 23.758], [1.381, 6.854, 22.002], [3.157, 10.53, 20.101], [8.162, 4.366, 19.608], [1.38, 1.604, 21.998], [3.965, 10.034, 15.286], [8.378, 3.077, 23.395], [1.273, 9.532, 19.645], [6.603, 0.354, 20.153], [-0.04, 6.812, 16.385], [6.644, 1.562, 18.411], [4.888, 2.572, 18.28], [1.378, 3.076, 23.392], [6.637, 9.624, 23.768], [1.369, 5.199, 18.204], [8.473, 0.626, 18.218], [3.133, 7.184, 23.814], [7.784, 3.163, 17.684], [3.04, 2.916, 19.9], [4.878, 4.075, 19.744], [9.754, 2.28, 17.523], [3.113, 6.338, 18.257], [10.13, 1.929, 23.815], [3.131, 5.741, 22.289], [8.382, 6.855, 22.004], [3.03, 1.577, 18.365], [1.193, 3.902, 19.723], [8.38, 1.607, 22.002], [-0.206, 6.606, 18.394], [-0.251, 0.234, 20.207], [3.136, 9.626, 23.766], [10.135, 7.182, 23.819], [10.15, 3.806, 16.268], [8.456, 9.758, 19.676], [4.889, 9.575, 21.809], [4.881, 1.603, 22.005], [6.897, 8.526, 19.277], [8.384, 8.328, 23.392], [6.63, 5.74, 22.293], [10.157, 5.536, 20.176], [1.665, 7.802, 18.593], [3.13, 0.49, 22.288], [6.621, 4.372, 23.769], [1.387, 9.575, 21.805], [3.26, 7.017, 16.346], [4.878, 3.078, 23.394], [6.674, 2.984, 19.95], [1.169, 2.366, 18.316], [5.062, 9.394, 19.709], [8.372, 4.327, 21.811], [6.635, 7.18, 23.82], [1.378, 4.325, 21.808], [0.11, 5.288, 15.138], [10.123, 4.372, 23.765], [3.126, 4.375, 23.766], [9.764, 3.128, 19.489], [9.708, 2.072, 13.584], [5.61, 3.53, 16.052], [7.422, 7.074, 13.818], [3.712, 6.315, 14.005], [1.934, 8.854, 16.217], [4.771, 5.116, 17.925], [8.918, 5.015, 13.978], [6.403, 6.956, 17.632], [8.441, 5.839, 18.17], [5.471, 10.137, 16.252], [10.239, 0.972, 16.038], [3.293, 8.479, 12.012], [1.816, 10.402, 17.947], [4.951, 10.468, 18.001], [6.384, 8.653, 16.039], [6.241, 1.251, 16.232], [4.004, 3.07, 14.283], [9.491, 3.69, 12.877], [4.604, 7.979, 9.896], [3.688, 0.801, 13.411]]}, "run_times": ["melt and quench of 2 cells with the learned potential PET-MAD, 64 runs (164 atoms): 2,437 to 4,564 s each on 4 vCPUs (AMD EPYC, Intel Xeon).", "r²SCAN relaxation, 128 runs (164 atoms): 139 to 1,220 s each on 16 vCPUs (AMD EPYC, Intel Xeon).", "HSE06 single point, 4 runs (164 atoms): 522 to 1,167 s each on 16 vCPUs (AMD EPYC, Intel Xeon)."]}